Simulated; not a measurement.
{"formula": "Sc5Mg4Ti", "space_group": "P4/mmm", "property": "Bader charges", "method": {"name": "r²SCAN, with Bader's analysis of the density", "program": "our DFT code", "known_error": "In our tests on over 100 crystals, our DFT code's and VASP's mean charges of an element differed by 0.01 e in the median, and by about 0.3 e at most, in perchlorates, where our DFT code's match a calculation with all the electrons."}, "notes": ["Sites are numbered by element in the order of the structure's list, and are given only where an element's atoms differ by 0.05 e or more.", "A Bader charge is not an oxidation state: in a salt it's usually smaller, and in an alloy it also counts how the atoms share the space.", "Our own script averages the atoms' charges, and gives any maximum of the density on a bond between two like atoms of a non-metal or metalloid to those atoms.", "Electrons between the atoms, as in an electride, count as an atom's unless the density has a maximum there."], "values": {"mean_charges_e": {"Sc": 0.82, "Mg": -0.59, "Ti": -1.78}, "charges_of_unlike_sites_e": {"Sc1": 0.72, "Sc2": 0.73, "Sc3": 0.97, "Mg1": -0.72, "Mg2": -0.46}, "mean_basin_volumes_Å3": {"Sc": 18.3, "Mg": 26.0, "Ti": 33.2}}, "structure": {"cell": {"a": 3.223, "c": 22.011}, "sites": [["Sc", "1a", 0, 0, 0], ["Sc", "2g", 0, 0, 0.204], ["Sc", "2g", 0, 0, 0.4102], ["Mg", "2h", 0.5, 0.5, 0.102], ["Mg", "2h", 0.5, 0.5, 0.3053], ["Ti", "1d", 0.5, 0.5, 0.5]], "relaxed_in": "r²SCAN", "starting_structure": "a calculated one from the Alexandria database"}, "ground_state": {"method": "r²SCAN", "program": "our DFT code", "energy_above_hull_meV_per_atom": 38, "magnetic_order": "none"}, "run_times": {"this_property": ["Our DFT code, r²SCAN single point with Bader charges (10 atoms, 484 k-points): 41 s on 4 vCPUs (AMD EPYC)."]}}